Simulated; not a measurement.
{"formula": "C36H42Cr", "space_group": "C2", "property": "relaxed structure and formation energy", "method": {"name": "r²SCAN+rVV10", "program": "dft", "known_error": "On molecular and organic crystals with hydrogen in our tests, none with a Hubbard U, it put 14 formation energies 0.1 eV per atom below their measured enthalpies, and made volumes 5% too small, on average. Its competing phases and elements may have used any of our builds. Put on one zero, their energies agreed within 0.13 meV per atom in nine of ten, but about one magnetic run in fifty ended in another state."}, "notes": ["The hull is built from a list of measured and predicted phases of these elements, in the same method. Most of those were relaxed by a learned potential and then loosely by DFT, which in a few left the potential's cell as it was.", "In our tests the cohesive energies of 22 transition metals missed by 0.4 eV per atom on average, and a compound carries its elements' errors in proportion.", "The formation energy leaves out zero-point energy, which matters with so much hydrogen.", "The cohesive energy is relative to free atoms, and not to free molecules.", "An organic compound can lie far above the hull and still keep, since its bonds change only over high barriers.", "The groups are judged by their atoms' distances, and leave out bonds to metals.", "A label such as C1 counts that element's sites, in the structure's order.", "Our list of phases has no other structure of this formula, so none was compared.", "Without a U, the gap in r²SCAN+rVV10 of a compound with moments on an open d shell can be several times too narrow.", "r²SCAN+rVV10 can choose the wrong magnetic order, or give one to a crystal that really has none."], "caution": "Some of these results are doubtful; see the notes after them.", "structure": {"cell": {"a": 18.01, "b": 8.257, "c": 10.209, "beta": 118.91}, "sites": [["Cr", "2a", 0, -0.0032, 0], ["C", "4c", 0.0105, 0.1468, 0.6964], ["C", "4c", 0.0116, 0.3888, 0.8439], ["C", "4c", 0.0293, 0.3281, 0.7188], ["C", "4c", 0.0494, 0.0545, 0.8442], ["C", "4c", 0.0883, 0.7998, 0.0733], ["C", "4c", 0.0979, 0.1455, 0.9771], ["C", "4c", 0.1015, 0.3259, 0.9551], ["C", "4c", 0.1008, 0.803, 0.3749], ["C", "4c", 0.1194, 0.7866, 0.5227], ["C", "4c", 0.1253, 0.3574, 0.8278], ["C", "4c", 0.1251, 0.9292, 0.1757], ["C", "4c", 0.1316, 0.0877, 0.1257], ["C", "4c", 0.1479, 0.907, 0.3348], ["C", "4c", 0.1516, 0.5325, 0.8268], ["C", "4c", 0.1897, 0.2494, 0.8157], ["C", "4c", 0.1874, 0.8703, 0.6356], ["C", "4c", 0.2162, 0.99, 0.4491], ["C", "4c", 0.236, 0.9711, 0.5979], ["H", "4c", 0.0005, 0.393, 0.6119], ["H", "4c", 0.0076, 0.5201, 0.8477], ["H", "4c", 0.0361, 0.0969, 0.6269], ["H", "4c", 0.0414, 0.3342, 0.1492], ["H", "4c", 0.0582, 0.1285, 0.3673], ["H", "4c", 0.0466, 0.7393, 0.2884], ["H", "4c", 0.0684, 0.9325, 0.835], ["H", "4c", 0.0781, 0.6868, 0.1162], ["H", "4c", 0.0802, 0.709, 0.5498], ["H", "4c", 0.1033, 0.7831, 0.9838], ["H", "4c", 0.1031, 0.6202, 0.8138], ["H", "4c", 0.138, 0.3898, 0.0612], ["H", "4c", 0.157, 0.1805, 0.2117], ["H", "4c", 0.1651, 0.5499, 0.7344], ["H", "4c", 0.1788, 0.1211, 0.8241], ["H", "4c", 0.1881, 0.2693, 0.7083], ["H", "4c", 0.2098, 0.5608, 0.9298], ["H", "4c", 0.2021, 0.8564, 0.7513], ["H", "4c", 0.2109, 0.5378, 0.3159], ["H", "4c", 0.2538, 0.2794, 0.9032], ["H", "4c", 0.2546, 0.0704, 0.4222]], "relaxed_in": "r²SCAN+rVV10", "before_relaxation": {"source": "a measured one from the Crystallography Open Database", "space_group": "C2", "cell": {"a": 18.298, "b": 8.415, "c": 10.317, "beta": 118.96}, "sites": [["Cr", "2a", 0, 0, 0], ["C", "4c", 0.0108, 0.1468, 0.6964], ["C", "4c", 0.0111, 0.3846, 0.842], ["C", "4c", 0.0297, 0.3243, 0.719], ["C", "4c", 0.0486, 0.0565, 0.8435], ["C", "4c", 0.0885, 0.8042, 0.0737], ["C", "4c", 0.0964, 0.145, 0.9754], ["C", "4c", 0.0997, 0.3226, 0.9535], ["C", "4c", 0.1021, 0.8088, 0.3745], ["C", "4c", 0.1219, 0.7923, 0.5212], ["C", "4c", 0.124, 0.3543, 0.8284], ["C", "4c", 0.1241, 0.9327, 0.1733], ["C", "4c", 0.1298, 0.0886, 0.1234], ["C", "4c", 0.1475, 0.911, 0.3326], ["C", "4c", 0.1492, 0.5272, 0.827], ["C", "4c", 0.1884, 0.2483, 0.8185], ["C", "4c", 0.1893, 0.8743, 0.6318], ["C", "4c", 0.2154, 0.9918, 0.4446], ["C", "4c", 0.236, 0.9734, 0.5929], ["H", "4c", 0.0052, 0.3896, 0.6265], ["H", "4c", 0.0046, 0.5013, 0.8433], ["H", "4c", 0.0335, 0.103, 0.6341], ["H", "4c", 0.0351, 0.328, 0.1535], ["H", "4c", 0.0505, 0.1308, 0.3567], ["H", "4c", 0.0569, 0.7497, 0.3007], ["H", "4c", 0.0631, 0.9468, 0.838], ["H", "4c", 0.0807, 0.7098, 0.111], ["H", "4c", 0.0893, 0.7246, 0.5468], ["H", "4c", 0.0997, 0.7878, 0.991], ["H", "4c", 0.1052, 0.5977, 0.8218], ["H", "4c", 0.1308, 0.3867, 0.046], ["H", "4c", 0.1534, 0.1708, 0.199], ["H", "4c", 0.157, 0.5452, 0.7407], ["H", "4c", 0.1757, 0.1367, 0.8265], ["H", "4c", 0.1869, 0.2655, 0.7233], ["H", "4c", 0.2015, 0.5495, 0.9178], ["H", "4c", 0.2031, 0.8625, 0.7327], ["H", "4c", 0.2176, 0.5292, 0.3323], ["H", "4c", 0.2442, 0.2742, 0.8994], ["H", "4c", 0.248, 0.0601, 0.4195]]}}, "values": {"formation_energy_eV_per_atom": -0.014, "energy_above_hull_meV_per_atom": 158, "cohesive_energy_eV_per_atom": 4.82, "band_gap_eV": 2.29, "gap_is_direct": false, "least_direct_gap_eV": 2.32, "density_g_per_cm3": 1.32, "volume_Å3_per_atom": 8.41, "magnetic_order": "ferromagnetic", "kind_of_order_is_decided_in_this_method": false, "net_moment_μB_per_formula_unit": 2.0, "covalent_groups_of_non_metals_per_formula_unit": {"C18H21": 2}, "dimensions_of_bonding": 0, "is_polar": true, "nearest_neighbours_Å": {"C–H": 1.08, "C–C": 1.38, "Cr–C": 2.14}, "neighbours": {"Cr": "10 C at 2.14 to 2.25 Å", "C1 and C2": "2 H at 1.09 to 1.10 Å (106 to 110° apart) and 2 C at 1.53 to 1.55 Å (C–C–C 86 to 112°)", "C3 and C7": "1 H at 1.09 to 1.10 Å and 3 C at 1.51 to 1.57 Å", "C4 and C12": "1 H at 1.08 to 1.09 Å, 2 C at 1.42 to 1.53 Å (C–C–C 117 to 129°) and 1 Cr at 2.21 to 2.22 Å", "C5": "2 H at 1.08 Å (113° apart), 1 C at 1.42 Å and 1 Cr at 2.14 Å (C–C–Cr 72°)", "C6 and C11": "3 C at 1.42 to 1.51 Å and 1 Cr at 2.17 to 2.25 Å", "C8, C9, C16, C17 and C18": "1 H at 1.08 to 1.09 Å and 2 C at 1.38 to 1.40 Å (C–C–C 119 to 121°)", "C10": "4 C at 1.51 to 1.57 Å", "C13": "3 C (2 at 1.40 and 1 at 1.48 Å)", "C14 and C15": "3 H at 1.09 Å and 1 C at 1.51 to 1.52 Å", "H1, H2, H3, H4, H5, H6, H7, H8, H9, H10, H11, H12, H13, H14, H15, H16, H17, H18, H19, H20 and H21": "1 C at 1.08 to 1.10 Å"}, "lowest_mixture_of_other_formulas": [{"formula": "CH4", "space_group": "I-43m", "share_of_atoms": 0.665, "formation_energy_eV_per_atom": -0.258, "structure_is_from": "the Materials Project"}, {"formula": "C", "share_of_atoms": 0.314}, {"formula": "Cr3C2", "space_group": "Pnma", "share_of_atoms": 0.021, "formation_energy_eV_per_atom": -0.038, "structure_is_from": "the Materials Project"}], "energy_above_that_mixture_meV_per_atom": 158}, "measured": ["Measured at 100 K: a = 18.298 Å, b = 8.415 Å, c = 10.317 Å and β = 118.96° (Fecker et al., Organometallics, 2015; COD 4085154). The relaxed volume is 4.4% smaller. In the measured cell, the relaxed fractional coordinates put every atom but H within 0.07 Å of its measured place, and every H within 0.23 Å. A measured place of H is often rough, above all where it was found with X-rays, which hardly see H and put it too near the atom that it is bonded to."], "notes_on_the_results": {"notes": ["DFT reaches this structure both by itself and after a learned potential has taken the relaxation's first steps. No distortion of lower symmetry was looked for, except any that an order of spins or orbitals brings, so the crystal may be unstable against one.", "The strongest bonds, judged by their lengths, form separate CrC₃₆H₄₂ groups, and the shortest contact between those is H–H at 2.19 Å. Between atoms other than H it is C–C at 3.56 Å.", "The formation energy is relative to antiferromagnetic bcc Cr, graphite and H₂ molecules.", "The magnetic order is undecided, since the lowest states are too close to rank with confidence. The spins lie 8.3 Å or more apart and hardly couple, so they would be paramagnetic at all but the lowest temperatures.", "The band gap runs from the top of the valence bands at the zone-boundary point k = (1, 0, −0.5) in the minority spin to the bottom of the conduction bands at the zone-boundary point k = (1, 0, −0.5) in the other. The least direct gap within one spin lies at Γ. Here k is in the reciprocal axes of the conventional cell."]}, "run_times": {"relaxation_and_ground_state": ["The learned potential PET-OMat, first guess at the structure, which DFT may not use (79 atoms): 43 s on 4 vCPUs (Intel Xeon).", "r²SCAN+rVV10 single point, 14 runs: from 9 s (79 atoms, 12 k-points, light settings) to 68 s (79 atoms, 16 k-points, spin-polarised) on 16 vCPUs, summing to 6.2 min.", "r²SCAN+rVV10 relaxation, 8 runs: from 27 s (79 atoms, 36 k-points, 2 steps) to 95 s (79 atoms, 16 k-points, spin-polarised, 13 steps) on 16 vCPUs, summing to 7.0 min.", "r²SCAN+rVV10 single point with band energies, 2 runs (79 atoms, 72 k-points, spin-polarised): 71 s (bands at 33 k-points) and 78 s (bands at 46 k-points) on 16 vCPUs (AMD EPYC).", "Together these used 4.2 vCPU-hours."]}}